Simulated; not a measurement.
{"formula": "Na2MnF4", "space_group": "Pbam", "property": "electric field gradients and quadrupole couplings", "method": {"name": "r²SCAN+U (U = 1.7 eV on Mn)", "program": "dft", "known_error": "In our tests on 74 crystals, none a known magnet or with a U, 83 quadrupole couplings lay typically 10% from the measured ones, but small ones can be far off, and in four salts with nearly degenerate d orbitals Fe's Mössbauer splittings were mostly 1.6 to 3 times too large."}, "notes": ["The gradients are for atoms at rest. Vzz is the tensor's principal value of largest size. A coupling is the size of eQVzz/h, for the isotope's tabulated quadrupole moment Q (Stone, IAEA, INDC(NDS)-0833, 2021). A site's number counts its element's sites in the structure's order.", "The gradients are those of the magnetic state, whose order, uneven filling of the orbitals or slight distortion can give a site a gradient or an asymmetry that the structure's symmetry forbids. Where it makes a site's atoms differ, the largest is given. An NQR line leaves out the hyperfine field of that order, which would split it.", "The remaining notes are on the crystal's structure and ground state.", "In our tests on five chlorides and bromides, the gap in r²SCAN with a U was up to 1.5 eV too narrow. We have tested no fluoride, whose gap may be several eV too narrow.", "r²SCAN+U can choose the wrong magnetic order, or give one to a crystal that really has none."], "caution": "Some of these results are doubtful; see the notes after them.", "values": {"sites": {"Na": {"Vzz_1e21_V_per_m2": 0.6, "asymmetry": 0.9, "Vzz_axis": "at 49° to its shortest bond (to F)", "isotope": "23Na", "quadrupole_coupling_size_MHz": 1.51, "highest_NQR_line_MHz": 0.853}, "Mn": {"Vzz_1e21_V_per_m2": 3.17, "asymmetry": 0.84, "isotope": "55Mn", "quadrupole_coupling_size_MHz": 25.3, "highest_NQR_line_MHz": 6.86}, "F1": {"Vzz_1e21_V_per_m2": -2.85, "asymmetry": 0.57}, "F2": {"Vzz_1e21_V_per_m2": 2.49, "asymmetry": 0.15}}}, "structure": {"cell": {"a": 5.616, "b": 9.65, "c": 3.26}, "sites": [["Na", "4g", 0.0675, 0.3185, 0], ["Mn", "2b", 0, 0, 0.5], ["F", "4g", 0.2381, 0.0433, 0], ["F", "4h", 0.142, 0.801, 0.5]], "relaxed_in": "r²SCAN+U (U = 1.7 eV on Mn)", "starting_structure": "a calculated one, made by putting other elements into a structure from the Materials Project or the Crystallography Open Database and relaxing it with the learned potential PET-OMat"}, "ground_state": {"method": "r²SCAN+U", "program": "dft", "energy_above_hull_meV_per_atom": 0, "magnetic_order": "antiferromagnetic", "kind_of_order_is_decided_in_this_method": false}, "notes_on_the_results": {"notes": ["Where the asymmetry is near 1, Vzz's sign and axis say little.", "The remaining notes are on the crystal's structure and ground state.", "The magnetic order is undecided, since the lowest states are too close to rank with confidence.", "The gap depends on the order: in r²SCAN+U and on the same k-points, another state, with a net moment of 5.0 μB per formula unit, has a gap that is 0.27 eV narrower."]}, "run_times": {"this_property": ["r²SCAN+U single point with electric field gradients (14 atoms, 210 k-points, spin-polarised): 15 s on 16 vCPUs (AMD EPYC)."]}}